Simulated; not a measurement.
{"formula": "BiS2", "space_group": "P2_1", "property": "surface energy and band edges", "of": {"face": "(0 0 1)", "termination": "Bi, with S at 0.23 Å beneath it as cut"}, "method": {"name": "r²SCAN+rVV10 on a slab, with HSE06 for the band edges that are marked so", "program": "dft", "known_error": "In our tests on ten faces, ionisation energies were on average 0.4 eV off in HSE06 and 0.8 in r²SCAN, and up to 1.1 and 1.7 too low (MgO), and seven faces' affinities 0.3 and 0.4 eV off on average, and up to 0.9 and 1.2; the surface energy is untested."}, "notes": ["The band edges are the crystal's own, and leave out the face's states in the gap.", "Layers, chains or molecules can stay where the learned potential left them, with forces under the limit, so the outer atoms' moves are unsure.", "The cut breaks 9.8 Bi–S (2.93 Å) bonds per nm², besides 9.8 Bi–S (3.36 Å) contacts, for the two new faces together.", "The slab is bare and stoichiometric. A learned potential (PET-OMat) chose its cut and starting positions, from which r²SCAN+rVV10 relaxed it, with its middle held. A reconstruction may have been missed.", "The remaining notes are on the crystal's structure and ground state.", "Without spin–orbit coupling, the gap in r²SCAN+rVV10 of a compound of Pb, Bi or Po can be far wider than the real one, as it is in PbTe and Bi₂Te₃.", "With spin–orbit coupling a gap in r²SCAN+rVV10 is usually too narrow, so it needn't be nearer the real one than the gap without."], "caution": "Some of these results are doubtful; see the notes after them.", "structure": {"cell": {"a": 4.028, "b": 10.156, "c": 7.313, "beta": 106.03}, "sites": [["Bi", "2a", 0.0583, 0, 0.1192], ["Bi", "2a", 0.2796, 0.7647, 0.5584], ["S", "2a", 0.0838, 0.2538, 0.1693], ["S", "2a", 0.2958, 0.509, 0.591], ["S", "2a", 0.37, 0.2277, 0.7403], ["S", "2a", 0.4186, 0.0368, 0.8396]], "relaxed_in": "r²SCAN+rVV10", "starting_structure": "a guess, made by putting other elements into another crystal's structure, and relaxing or resizing it with learned potentials", "slab": {"atoms": 36, "thickness_A": 21.1, "surface_cell": {"a": 4.03, "b": 10.16, "gamma": 90.0}}}, "values": {"surface_energy_J_per_m2": 0.59, "ionisation_energy_eV": 5.11, "electron_affinity_eV": 3.96, "ionisation_energy_hse06_eV": 5.34, "electron_affinity_hse06_eV": 3.82, "gap_at_face_eV": 0.85, "empty_surface_states_below_conduction_bottom_eV": 0.3, "tensile_surface_stress_averaged_over_directions_N_per_m": 0.7, "outer_atoms_move_out_from_slab_middle_A": {"Bi": -0.41}}, "ground_state": {"method": "r²SCAN+rVV10", "program": "dft", "energy_above_hull_meV_per_atom": 22, "magnetic_order": "none"}, "notes_on_the_results": {"notes": ["The surface stress isn't converged with thickness: a thinner slab gives 0.4 N/m.", "The values leave out spin–orbit coupling, which takes the crystal's gap from 1.15 to 0.67 eV, and can move both band edges.", "The remaining notes are on the crystal's structure and ground state.", "The crystal's structure is within 0.1 Å of space group Cmc2_1.", "Another structure of this formula, one from the Materials Project in space group C2/m, lies 11 meV per atom below the crystal."]}, "run_times": {"this_property": ["The learned potential PET-OMat, first guess at the structure, which DFT may not use (12 atoms): 9 s on 4 vCPUs (AMD EPYC).", "The learned potential PET-OMat, screening and relaxations of candidate slabs, 4 runs (at most 128 atoms): from 51 s (1 face) to 7.6 min (14 faces) on 16 vCPUs, summing to 11 min.", "r²SCAN+rVV10 single point, 16 runs: from 9 s (12 atoms, 132 k-points) to 46 s (72 atoms, 12 k-points, cell with vacuum) on 16 vCPUs (AMD EPYC), summing to 5.6 min.", "r²SCAN+rVV10 single point, 5 runs: from 9 s (12 atoms, 45 k-points) to 27 s (24 atoms, 8 k-points, cell with vacuum) on 4 vCPUs, summing to 86 s.", "r²SCAN+rVV10 relaxation in a fixed cell, 10 runs (cell with vacuum): from 20 s (24 atoms, 8 k-points, 8 steps) to 81 s (48 atoms, 4 k-points, 8 steps) on 16 vCPUs (AMD EPYC), summing to 7.7 min.", "r²SCAN+rVV10 single point with band energies, 5 runs (cell with vacuum): from 33 s (36 atoms, 21 k-points, bands at 21 k-points) to 90 s (72 atoms, 12 k-points, bands at 12 k-points) on 16 vCPUs (AMD EPYC), summing to 5.3 min.", "r²SCAN+rVV10 single point with band energies, 2 runs (12 atoms, bands at 1 k-point): 8 s (24 k-points) and 10 s (56 k-points) on 4 vCPUs (AMD EPYC).", "HSE06 single point with band energies (12 atoms, 56 k-points, bands at 4 k-points): 42 s on 16 vCPUs (AMD EPYC).", "HSE06 single point, 5 runs (cell with vacuum): from 47 s (36 atoms, 4 k-points) to 87 s (48 atoms, 4 k-points) on 16 vCPUs (AMD EPYC), summing to 5.4 min.", "Together these used 9.6 vCPU-hours.", "These runs were for 6 cuts of its faces together."]}}